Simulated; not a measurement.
{"formula": "Mo2SbS2", "space_group": "P2_1/m", "property": "orbital make-up of the electronic states", "method": {"name": "r²SCAN, with Löwdin's projections of the states", "program": "our DFT code", "known_error": "In our tests on 61 crystals, our DFT code and VASP agreed within 0.05 eV on a centre and 1 point on a share nine times in ten, but another choice of orbitals often changes a share by 10 to 60% of itself, and typically moves a centre by 0.1 eV, or by 0.3 for an early metal's d and 0.7 for a metal's p."}, "notes": ["Our DFT code projects the states on free atoms' orbitals, made orthogonal by Löwdin's method, and our own script averages over energy, so counts and shares are approximate.", "A shell's centre is the mean energy of the middle 80% of its filled states, over all its element's atoms, and its marks are the means around their 10% and 90% points. Its count includes its share of the bonds, so a formally empty shell has one too.", "Energies are from the Fermi level, and states are counted down to −17 eV. A shell may have gaps between its marks, so its centre is a mean and needn't be a level. Weight in a distant band can pull a mark far out, and the centre too.", "Densities of states are of both spins, and are converged to about 5%, except beside narrow peaks and in dips. Those at the Fermi level are averaged over about 0.1 eV, so beside a steep edge they take in its tail.", "The rest of the states lies in shells that aren't named, such as most elements' outer s, or in no orbital, as between the atoms. Most metals' empty p shells aren't projected on, so their neighbours' counts and shares take in part of that weight.", "These states are calculated without spin–orbit coupling, which would split Sb 5p."], "structure": {"cell": {"a": 6.556, "b": 3.203, "c": 9.499, "beta": 105.71}, "sites": [["Mo", "2e", 0.1031, 0.25, 0.1128], ["Mo", "2e", 0.3397, 0.25, 0.5208], ["Sb", "2e", 0.0016, 0.25, 0.6612], ["S", "2e", 0.4724, 0.25, 0.3114], ["S", "2e", 0.7355, 0.25, 0.0053]], "relaxed_in": "r²SCAN", "starting_structure": "a measured one from the Crystallography Open Database"}, "values": {"filled_shells": {"Mo 4d": {"electrons_per_atom": 5.3, "centre_eV": -3.21, "lower_mark_eV": -7.5, "upper_mark_eV": -0.9}, "Sb 5s": {"electrons_per_atom": 1.6, "centre_eV": -9.66, "lower_mark_eV": -11.4, "upper_mark_eV": -5.1}, "Sb 5p": {"electrons_per_atom": 3.3, "centre_eV": -3.22, "lower_mark_eV": -6.8, "upper_mark_eV": -1.3}, "S 3p": {"electrons_per_atom": 4.3, "centre_eV": -4.62, "lower_mark_eV": -6.4, "upper_mark_eV": -2.1}}, "states_at_the_fermi_level_per_eV_per_atom": 0.36, "mean_states_per_eV_per_atom_in_ranges_from_the_fermi_level": {"−1.5 to 0 eV": 0.39, "−0.3 to 0 eV": 0.34, "0 to 0.3 eV": 0.3, "0 to 1.5 eV": 0.49}, "shares_at_the_fermi_level_percent": {"Mo 4d": 79, "S 3p": 9, "Sb 5p": 7, "Sb 5s": 1, "the rest": 4}, "states_at_the_fermi_level_per_eV_per_atom_of_its_element": {"Mo 4d": 0.71, "Sb 5s": 0.011, "Sb 5p": 0.12, "S 3p": 0.08}}, "ground_state": {"method": "r²SCAN", "program": "our DFT code", "energy_above_hull_meV_per_atom": 0, "magnetic_order": "none"}, "notes_on_the_results": {"notes": ["Within 1.5 eV of the Fermi level the density of states, per eV and atom and averaged over about 0.1 eV, is highest (0.94) at +1.40 eV. Within 1.5 eV of the Fermi level it is lowest (0.21) at −0.50 eV."]}, "run_times": {"this_property": ["Our DFT code, r²SCAN single point with density of states (10 atoms, 264 k-points, 1,540-point k-mesh for the density of states): 22 s on 16 vCPUs (AMD EPYC)."]}}